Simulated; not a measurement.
{"formula": "CeB2C", "space_group": "R-3m", "property": "Raman spectrum", "method": {"name": "harmonic modes at Γ, from force constants by displacements in r²SCAN", "program": "The DFT code, with our own scripts for the modes and their symmetries", "known_error": "In our tests on 8 metals, half of 23 measured Raman lines were met within 2.1%, but three were 13 to 15% off."}, "notes": ["Only a few kinds of bond are examined in naming a mode's motion, so it may also stretch others.", "The lines' areas aren't calculated.", "Scattering by magnons is left out.", "The k-points can move a metal's low modes far: in our tests a denser mesh raised one by half in one metal, and made a large imaginary one real in another.", "The remaining notes are on the crystal's structure and ground state.", "r²SCAN leaves the 4f electron of trivalent Ce at the Fermi level, which can make an insulator a metal. A partly filled 4f shell has several states in r²SCAN, and a calculation can end in one that is up to 0.1 eV per atom above the lowest.", "r²SCAN can give a metal moments that are too large, or that the real one lacks, and can choose the wrong order."], "caution": "Some of these results are doubtful; see the notes after them.", "values": {"lines_allowed_by_symmetry": 6, "strongest_line_cm-1": null, "strongest_line_percent_of_area": null, "strongest_line_efficiency_1e-9_per_cm_per_sr": null, "total_efficiency_1e-9_per_cm_per_sr": null, "lines": [{"frequency_cm-1": 144, "symmetry": "Eg", "kinetic_energy_and_motion": "Ce 100%"}, {"frequency_cm-1": 154, "symmetry": "A1g", "kinetic_energy_and_motion": "Ce 100%"}, {"frequency_cm-1": 339, "symmetry": "Eg", "kinetic_energy_and_motion": "B 100%; turns B₂C groups"}, {"frequency_cm-1": 606, "symmetry": "Eg", "kinetic_energy_and_motion": "B 100%; turns B₂C groups"}, {"frequency_cm-1": 903, "symmetry": "A1g", "kinetic_energy_and_motion": "B 100%; stretches B–C symmetrically"}, {"frequency_cm-1": 916, "symmetry": "Eg", "kinetic_energy_and_motion": "B 100%; stretches B–C symmetrically"}], "optical_modes_by_where_symmetry_allows_them": {"Raman": "2A1g + 4Eg", "infrared": "5A2u + 7Eu", "neither Raman nor infrared": "2A1u + 2A2g"}}, "structure": {"cell": {"a": 6.617, "c": 11.304}, "sites": [["Ce", "3a", 0, 0, 0], ["Ce", "6c", 0, 0, 0.3126], ["B", "18g", 0.2754, 0, 0.5], ["C", "9d", 0.5, 0, 0.5]], "relaxed_in": "r²SCAN", "starting_structure": "a measured one from the Crystallography Open Database"}, "ground_state": {"method": "r²SCAN", "program": "dft", "energy_above_hull_meV_per_atom": 0, "magnetic_order": "antiferromagnetic"}, "notes_on_the_results": {"notes": ["In r²SCAN the crystal has no gap, so any laser would be in resonance.", "A separate calculation of its harmonic spectrum, by frozen waves, found no imaginary mode at its own wavevectors.", "The remaining notes are on the crystal's structure and ground state.", "Learned potentials relaxed some other structures of this formula and put them higher, and DFT didn't calculate them, so one may still be lower."]}, "run_times": {"this_property": ["r²SCAN finite-difference Γ-point phonons with their ground state (24 atoms, 320 k-points, spin-polarised): 42 min on 16 vCPUs (Intel Xeon)."]}}